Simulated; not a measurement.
{"formula": "LiAgIrF6", "space_group": "C2/c", "property": "orbital make-up of the electronic states", "method": {"name": "r²SCAN, with Löwdin's projections of the states", "program": "our DFT code", "known_error": "In our tests on 61 crystals, our DFT code and VASP agreed within 0.05 eV on a centre and 1 point on a share nine times in ten, but another choice of orbitals often changes a share by 10 to 60% of itself, and typically moves a centre by 0.1 eV, or by 0.3 for an early metal's d and 0.7 for a metal's p."}, "notes": ["Our DFT code projects the states on free atoms' orbitals, made orthogonal by Löwdin's method, and our own script averages over energy, so counts and shares are approximate.", "A shell's centre is the mean energy of the middle 80% of its filled states, over all its element's atoms, and its marks are the means around their 10% and 90% points. Its count includes its share of the bonds, so a formally empty shell has one too.", "What a shell has below the lowest energy that is counted, as in the 2s bands of N, O and F, is left out, so its count can be short.", "Energies are from the valence-band top, and states are counted down to −12 eV. A shell may have gaps between its marks, so its centre is a mean and needn't be a level. Weight in a distant band can pull a mark far out, and the centre too.", "The shares of the highest filled and the lowest empty state are means over any states that are degenerate with them. Those within 0.3 eV can differ, since a flatter band nearby can outweigh that state.", "The rest of the states lies in shells that aren't named, such as most elements' outer s, or in no orbital, as between the atoms. Most metals' empty p shells aren't projected on, so their neighbours' counts and shares take in part of that weight.", "These states are calculated without spin–orbit coupling, which would split Ir 5d.", "The remaining notes are on the crystal's structure and ground state.", "The magnetic orders were compared without spin–orbit coupling, which is strong on Ir, and can change which is lowest.", "r²SCAN can choose the wrong magnetic order, or give one to a crystal that really has none."], "caution": "The crystal's structure or ground state is in some doubt; see the notes after the results.", "values": {"filled_shells": {"Ag 4d": {"electrons_per_atom": 9.9, "centre_eV": -1.4, "lower_mark_eV": -2.7, "upper_mark_eV": -0.7}, "Ir 5d": {"electrons_per_atom": 6.5, "centre_eV": -3.42, "lower_mark_eV": -7.5, "upper_mark_eV": -0.4}, "F 2p": {"electrons_per_atom": 5.6, "centre_eV": -5.08, "lower_mark_eV": -7.1, "upper_mark_eV": -3.1}}, "shares_within_0.3_eV_of_the_valence_band_top_percent": {"Ir 5d": 48, "F 2p": 27, "Ag 4d": 23, "the rest": 2}, "shares_within_0.3_eV_of_the_conduction_band_bottom_percent": {"Ir 5d": 66, "F 2p": 26, "Ag 4d": 6, "the rest": 2}, "shares_of_the_highest_filled_state_percent": {"Ir 5d": 40, "Ag 4d": 30, "F 2p": 29, "the rest": 1}, "shares_of_the_lowest_empty_state_percent": {"Ir 5d": 73, "F 2p": 26, "the rest": 1}, "other_spins_edge_below_the_valence_band_top_eV": 0.19, "other_spins_edge_above_the_conduction_band_bottom_eV": 2.46, "top_and_bottom_have_opposite_spins": false}, "structure": {"cell": {"a": 5.291, "b": 8.959, "c": 10.3, "beta": 90.47}, "sites": [["Li", "4e", 0, 0.3201, 0.25], ["Ag", "4a", 0, 0, 0], ["Ir", "4e", 0, 0.6602, 0.25], ["F", "8f", 0.1439, 0.4986, 0.352], ["F", "8f", 0.1716, 0.1924, 0.8554], ["F", "8f", 0.1856, 0.1698, 0.3539]], "relaxed_in": "r²SCAN", "starting_structure": "a calculated one from the Alexandria database"}, "ground_state": {"method": "r²SCAN", "program": "our DFT code", "energy_above_hull_meV_per_atom": 11, "magnetic_order": "ferromagnetic", "kind_of_order_is_decided_in_this_method": false}, "notes_on_the_results": {"notes": ["The remaining notes are on the crystal's structure and ground state.", "The crystal's relaxation began in space group P-31c with 18 atoms in the primitive cell, and didn't keep that symmetry.", "The magnetic order is undecided, since the lowest states are too close to rank with confidence.", "The gap depends on the order: in r²SCAN and on the same k-points, another state, with opposed spins and no net moment, has a gap that is 0.12 eV wider.", "Without a U, the gap in r²SCAN of a compound with moments on an open d shell can be several times too narrow."]}, "run_times": {"this_property": ["Our DFT code, r²SCAN single point with density of states (18 atoms, 147 k-points, 864-point k-mesh for the density of states, spin-polarised): 79 s on 16 vCPUs (Intel Xeon)."]}}